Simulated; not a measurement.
{"formula": "BaZnF5", "space_group": "Immm", "property": "band gap", "method": {"name": "HSE06, without phonons or spin–orbit coupling", "program": "dft", "known_error": "We have no test on such magnets, and in our tests on 44 magnetic insulators of 3d metals HSE06 missed the measured gap by 0.7 eV on average."}, "notes": ["The least direct gap is taken within one spin.", "Coordinates of k are in the reciprocal axes of the conventional cell.", "The remaining notes are on the crystal's structure and ground state.", "Without a U, r²SCAN can turn an insulating oxide or halide with moments into a metal.", "r²SCAN can give a metal moments that are too large, or that the real one lacks, and can choose the wrong order."], "caution": "The crystal's structure or ground state is in some doubt; see the notes after the results.", "structure": {"cell": {"a": 4.282, "b": 6.661, "c": 8.785}, "sites": [["Ba", "2a", 0, 0, 0], ["Zn", "2c", 0.5, 0.5, 0], ["F", "2d", 0.5, 0, 0.5], ["F", "4h", 0, 0.2849, 0.5], ["F", "4i", 0, 0, 0.2908]], "relaxed_in": "r²SCAN", "starting_structure": "a calculated one from the Alexandria database"}, "values": {"band_gap_eV": 0.71, "gap_type": "indirect", "valence_top_at": "zone-boundary point k = (0.5, 0.5, 0.5)", "conduction_bottom_at": "Γ", "least_direct_gap_eV": 1.21, "least_direct_gap_at": "Γ", "sizes_of_the_largest_moments_within_atomic_spheres_μB": {"Zn": 0.33, "F": 0.21}}, "ground_state": {"method": "r²SCAN", "program": "dft", "energy_above_hull_meV_per_atom": 113, "band_gap_eV": 0.0, "magnetic_order": "ferromagnetic", "kind_of_order_is_decided_in_this_method": false}, "notes_on_the_results": {"notes": ["Both edges belong to the minority spin.", "The structure was relaxed as a metal's, since r²SCAN leaves it no gap.", "The remaining notes are on the crystal's structure and ground state.", "The magnetic order is undecided, since the lowest states are too close to rank with confidence."]}, "run_times": {"this_property": ["HSE06 single point with band energies, 2 runs (7 atoms, 135 k-points, spin-polarised): 32 s (bands at 5 k-points) and 32 s (bands at 4 k-points) on 16 vCPUs (AMD EPYC)."]}}